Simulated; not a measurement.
{"formula": "Cu2RhCl6", "space_group": "P-1", "property": "band gap", "method": {"name": "HSE06, without phonons or spin–orbit coupling", "program": "dft", "known_error": "In our tests HSE06 and r²SCAN disagreed on which magnets are half-metals, as on Co₂MnSi and Co₂FeSi, and we have no test of one spin's gap against measurement."}, "notes": ["HSE06 exaggerates a metal's splitting of the spins, and can make a half-metal of one that really has no such gap, or no moments.", "The calculation keeps the crystal's symmetry, so it could miss a gap that needs orbitals or charges to order, or atoms to pair.", "The remaining notes are on the crystal's structure and ground state.", "r²SCAN binds monovalent Cu in halides too weakly against divalent Cu and the metal, by 0.3 to 0.5 eV for each Cu atom in our tests against measurement. So it makes the real CuCl, CuBr and CuI unstable, and halides with less Cu too stable.", "Without a U, r²SCAN+rVV10 can turn an insulating oxide or halide with moments into a metal.", "r²SCAN+rVV10 can give a metal moments that are too large, or that the real one lacks, and can choose the wrong order."], "caution": "The crystal's structure or ground state is in some doubt; see the notes after the results.", "structure": {"cell": {"a": 5.942, "b": 6.181, "c": 6.638, "alpha": 63.37, "beta": 64.69, "gamma": 62.76}, "sites": [["Cu", "2i", 0.2941, 0.2652, 0.211], ["Rh", "1a", 0, 0, 0], ["Cl", "2i", 0.0759, 0.7678, 0.7656], ["Cl", "2i", 0.2377, 0.6273, 0.2411], ["Cl", "2i", 0.3834, 0.104, 0.7521]], "relaxed_in": "r²SCAN+rVV10", "starting_structure": "a calculated one, made by putting other elements into a structure from the Materials Project or the Crystallography Open Database and relaxing it with the learned potential PET-OMat"}, "values": {"band_gap_eV": 0.0, "gap_of_one_spin_eV": 3.21, "sizes_of_the_largest_moments_within_atomic_spheres_μB": {"Cu": 0.35}}, "ground_state": {"method": "r²SCAN+rVV10", "program": "dft", "energy_above_hull_meV_per_atom": 45, "band_gap_eV": 0.0, "magnetic_order": "ferromagnetic", "kind_of_order_is_decided_in_this_method": false}, "notes_on_the_results": {"notes": ["It is a half-metal in HSE06: the majority spin has a gap of 3.21 eV, with the Fermi level about 1.2 eV above the gap's lower edge.", "In r²SCAN+rVV10 it is a half-metal too.", "The remaining notes are on the crystal's structure and ground state.", "The crystal's relaxation began in space group R-3 with 9 atoms in the primitive cell, and didn't keep that symmetry.", "Started from a learned potential's guess instead, DFT relaxes the crystal into another form, with space group P-1 and 20.36 Å³ per atom, which is 34 meV per atom lower, and which the energy above the hull doesn't count.", "The magnetic order is undecided, since the lowest states are too close to rank with confidence."]}, "run_times": {"this_property": ["HSE06 single point with band energies, 2 runs (9 atoms, 100 k-points, bands at 18 k-points, spin-polarised): 2.1 to 2.2 min each on 16 vCPUs (Intel Xeon).", "PBEsol+U single point, 2 runs (9 atoms, 3×3×3 k-mesh, spin-polarised): 11 s each on 4 vCPUs (Intel Xeon).", "PBEsol+U search for the lowest filling of the orbitals (9 atoms, 3×3×3 k-mesh, spin-polarised, light settings): 70 s on 4 vCPUs (Intel Xeon).", "Together these used 75 vCPU-minutes."]}}